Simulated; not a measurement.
{"solid": "Hf2Al3", "about": "A crystal that was calculated as a possible film or rival in conductors' atomic layer deposition. It may be unstable, or no solid at these temperatures. It was relaxed from a database's structure, with no shaking. No other forms were searched, so this needn't be the lowest or the usual one.", "method": "Plane-wave PAW DFT, with no Hubbard U or spin–orbit coupling. rev-vdW-DF2 made the structures, and the other functionals are single points on those. Each energy had a search for lower electronic states, and is extrapolated to no smearing. optB88-vdW is close kin to rev-vdW-DF2, so their agreement shows little, and RPBE has no dispersion, which leaves layered and molecular crystals strained or unbound. Every functional's thermal terms come from rev-vdW-DF2's harmonic phonons (by phonopy), at a fixed volume, with no electronic, magnetic or configurational entropy. Melting, sublimation and other changes of phase are ignored.", "lab_check": "Against 26 measured enthalpies of formation of silicides and aluminides, the mean absolute error was 0.032 eV an atom (5.9% of the mean size) in rev-vdW-DF2, 0.046 (8.6%) in r²SCAN+rVV10, 0.049 (9.1%) in optB88-vdW and 0.026 (4.8%) in RPBE. In rev-vdW-DF2, 226 differences between them of over 0.1 eV an atom (0.29 on average) were 15% off, and 100% had the right sign. So rev-vdW-DF2 met our pass mark (0.07 eV an atom and 15%, with differences under 50% off and 85% right in sign). Other solids weren't checked.", "formation_in_eV_an_atom": {"from": "solid Hf and solid Al", "static_energy": {"rev-vdW-DF2": -0.426, "r²SCAN+rVV10": -0.483, "optB88-vdW": -0.426, "RPBE": -0.421}, "agreement_on_that": "The methods agree on the sign, and range over 0.06 eV an atom, or 14% of their mean.", "enthalpy_at_298_K": {"rev-vdW-DF2": -0.423, "r²SCAN+rVV10": -0.48, "optB88-vdW": -0.422, "RPBE": -0.417}, "free_energy_at_200_°C": {"rev-vdW-DF2": -0.399, "r²SCAN+rVV10": -0.457, "optB88-vdW": -0.399, "RPBE": -0.394}, "free_energy_at_300_°C": {"rev-vdW-DF2": -0.394, "r²SCAN+rVV10": -0.452, "optB88-vdW": -0.394, "RPBE": -0.389}, "free_energy_at_400_°C": {"rev-vdW-DF2": -0.389, "r²SCAN+rVV10": -0.447, "optB88-vdW": -0.389, "RPBE": -0.384}}, "in_rev-vdW-DF2": {"space_group": "Fdd2 (43)", "volume_in_Å³_an_atom": 18.03, "shortest_distances_in_Å": {"Al–Al": 2.654, "Al–Hf": 2.827, "Hf–Hf": 3.35}, "structure": {"cell": {"a_Å": 7.411, "b_Å": 5.496, "c_Å": 8.365, "alpha": 60.518, "beta": 40.208, "gamma": 79.274}, "fractional_positions": "Hf 0.7562 0.2325 0.1379; Hf 0.2325 0.7562 0.8733; Hf 0.3767 0.1121 0.0175; Hf 0.1121 0.3767 0.4938; Al 0.3735 0.3735 0.6265; Al 0.6235 0.6235 0.8765; Al 0.1851 0.8227 0.5427; Al 0.8227 0.1851 0.4495; Al 0.8005 0.7073 0.4273; Al 0.7073 0.8005 0.0649"}, "phonons": {"atoms_in_the_supercell": 30, "highest_in_cm⁻¹_with_no_LO–TO_splitting": 385, "zero_point_energy_in_eV_an_atom": 0.039, "entropy_at_298_K_in_J/K_a_mole_of_formula_units": 148.6}}, "run_times": ["rev-vdW-DF2 relaxation of a crystal (10 atoms): 40 s on 16 vCPUs (Intel Xeon).", "rev-vdW-DF2 single point, with a search for lower electronic states (10 atoms): 61 s on 16 vCPUs (AMD EPYC).", "r²SCAN+rVV10 single point, with a search for lower electronic states (10 atoms): 202 s on 16 vCPUs (Intel Xeon).", "optB88-vdW single point, with a search for lower electronic states (10 atoms): 76 s on 16 vCPUs (AMD EPYC).", "RPBE single point, with a search for lower electronic states (10 atoms): 104 s on 16 vCPUs (Intel Xeon).", "rev-vdW-DF2 forces for phonopy's finite displacements, in the DFT code (30 atoms): 168 s on 16 vCPUs (Intel Xeon)."]}